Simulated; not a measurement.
{"formula": "RuMo2Se4", "space_group": "P-1", "property": "point defect", "of": {"defect": "interstitial H"}, "method": {"name": "r²SCAN supercell at one k-point, searched from several starting structures in PBEsol, corrected for its size, and set against HSE06's band edges", "program": "VASP 6.6.1, with our DFT code for the band edges and the permittivity, and pydefect 0.10.1 for the correction", "known_error": "Hydrogen's levels were 0.07 eV from measured ones on average in eight semiconductors; formation energies were 0.5 eV off for Schottky and Frenkel pairs, nearly all in halides, and a like calculation of neutral oxygen vacancies was 0.8 eV off."}, "notes": ["Charges from +1 to −1 were calculated, in a supercell of 56 atoms whose images lie 10.9 Å apart. There, at one mean-value k-point, away from Γ, VASP relaxed 14 defect structures with PBEsol, and then, with r²SCAN, the best at each charge that the defect held. A relaxation stops, often at its first step in the second functional, once it is predicted to gain under 4 meV more in the first or 8 meV in the second, and that gain is counted. One that runs out of steps may have up to 50 meV left. The size correction (after Kumagai and Oba) uses a static permittivity of 13.6 to 18.0 by axis.", "H₂ is taken as no richer than at 1000 K and 1 bar, and all else is at 0 K."], "caution": "Some of these results are doubtful; see the notes after them.", "values": {"host_band_gap_eV": 0.91, "stable_charges": [1, 0], "transition_levels": [{"charges": "+1/0", "above_valence_band_eV": 0.82, "below_conduction_band_eV": 0.1}], "formation_energy_with_fermi_level_at_valence_band_top_eV": {"+1": 1.06, "0": 1.88, "-1": 3.08}, "formation_energy_with_fermi_level_in_mid_gap_eV": 1.52, "growth_for_these_energies": {"favours_the_defect": "most", "chemical_potentials_from_elements_at_0_K_eV": {"H": -0.71}, "in_equilibrium_with": ["H₂ gas at 1000 K and 1 bar"]}, "unpaired_electrons": {"+1": 0, "0": 1}}, "structure": {"cell": {"a": 6.705, "b": 6.709, "c": 6.814, "alpha": 92.14, "beta": 94.38, "gamma": 94.02}, "sites": [["Ru", "2i", 0.0504, 0.4108, 0.238], ["Mo", "2i", 0.0845, 0.7625, 0.448], ["Mo", "2i", 0.2633, 0.4589, 0.5906], ["Se", "2i", 0.1222, 0.285, 0.8825], ["Se", "2i", 0.2304, 0.1311, 0.3809], ["Se", "2i", 0.2769, 0.7873, 0.7835], ["Se", "2i", 0.3705, 0.6265, 0.2716]], "relaxed_in": "r²SCAN", "starting_structure": "a calculated one from the Materials Project"}, "ground_state": {"method": "r²SCAN", "program": "our DFT code", "energy_above_hull_meV_per_atom": 0, "magnetic_order": "none"}, "notes_on_the_results": {"notes": ["Aligned by the mean electrostatic potential, HSE06's valence-band top lies 0.16 eV below r²SCAN's, and its conduction-band bottom 0.16 eV above r²SCAN's, whose gap is 0.59 eV with the supercell's settings. Unless it is said below, a deep level stays put while those edges move, so its depth changes by that edge's shift.", "No negative state was found to be stable in the gap (though the crossing (0/−1) lies only 0.29 eV inside the conduction band).", "At a charge of +1, it has 4 Mo at 1.91 Å and 2 Ru at 1.93 to 1.97 Å. At a charge of 0, with one unpaired electron and 58% of the atoms' spin on one Ru, it has 1 Se at 1.55 Å.", "At a charge of −1, where it isn't stable, the last carriers may be the band's own, which only so small a cell holds near the defect. Only its likeliest places were calculated, so a lower one may have been missed. Only the nearest neighbours are listed, so longer bonds may be left out.", "The remaining notes are on the crystal's structure and ground state.", "At its size, the gap in r²SCAN is typically 20 to 40% too narrow, by our tests, and can be under half the real one."]}, "run_times": {"this_property": ["Our DFT code, r²SCAN single point (14 atoms, 36 k-points): 13 s on 4 vCPUs (AMD EPYC).", "Our DFT code, HSE06 single point with band energies (14 atoms, 48 k-points, bands at 1 k-point): 6.0 min on 16 vCPUs (AMD EPYC).", "Our DFT code, HSE06 single point (14 atoms, 48 k-points): 3.4 min on 16 vCPUs (Intel Xeon).", "Our DFT code, r²SCAN single point with band energies (14 atoms, 72 k-points, bands at 4 k-points): 12 s on 16 vCPUs (Intel Xeon).", "Our DFT code, r²SCAN DFPT Γ-point phonons, permittivity and Born charges with their ground state (14 atoms, 128 k-points, further k-points of its own for the field's response): 6.6 min on 16 vCPUs (AMD EPYC).", "pydefect, finite-size charge corrections, 14 runs: 3 s each on 4 vCPUs (AMD EPYC), summing to 42 s.", "Its runs, timed or not, include those on the perfect crystal, and any on an element, but not those behind its hull of competing phases."]}}